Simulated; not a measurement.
{"formula": "Au3GaAl2", "space_group": "P2_1/m", "property": "Bader charges", "method": {"name": "r²SCAN, with Bader's analysis of the density", "program": "our DFT code", "known_error": "In our tests on over 100 crystals, our DFT code's and VASP's mean charges of an element differed by 0.01 e in the median, and by about 0.3 e at most, in perchlorates, where our DFT code's match a calculation with all the electrons."}, "notes": ["Sites are numbered by element in the order of the structure's list, and are given only where an element's atoms differ by 0.05 e or more.", "A Bader charge is not an oxidation state: in a salt it's usually smaller, and in an alloy it also counts how the atoms share the space.", "Our own script averages the atoms' charges, and gives any maximum of the density on a bond between two like atoms of a non-metal or metalloid to those atoms.", "Electrons between the atoms, as in an electride, count as an atom's unless the density has a maximum there.", "The values leave out spin–orbit coupling."], "values": {"mean_charges_e": {"Au": -1.47, "Ga": 0.62, "Al": 1.9}, "charges_of_unlike_sites_e": {"Au1": -1.4, "Au2": -1.89, "Au3": -1.13}, "mean_basin_volumes_Å3": {"Au": 25.1, "Ga": 14.0, "Al": 7.0}}, "structure": {"cell": {"a": 6.333, "b": 3.385, "c": 9.809, "beta": 100.6}, "sites": [["Au", "2e", 0.0863, 0.25, 0.1567], ["Au", "2e", 0.2949, 0.25, 0.825], ["Au", "2e", 0.3184, 0.25, 0.515], ["Ga", "2e", 0.9607, 0.25, 0.6197], ["Al", "2e", 0.4775, 0.25, 0.2868], ["Al", "2e", 0.6903, 0.25, 0.9639]], "relaxed_in": "r²SCAN", "starting_structure": "a calculated one from the Alexandria database"}, "ground_state": {"method": "r²SCAN", "program": "our DFT code", "energy_above_hull_meV_per_atom": 7, "magnetic_order": "none"}, "run_times": {"this_property": ["Our DFT code, r²SCAN single point with Bader charges (12 atoms, 432 k-points): 19 s on 16 vCPUs (AMD EPYC)."]}}